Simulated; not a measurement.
{"formula": "CaCo2O4", "space_group": "Pnma", "property": "point defect", "of": {"defect": "Ni on Co's site", "site": ["Co", "4c", 0.056, 0.25, 0.3883]}, "method": {"name": "r²SCAN supercell at one k-point, searched from several starting structures in PBEsol, relaxed in VASP, given its energies by single points in our DFT code, corrected for its size, and set against HSE06's band edges", "program": "VASP 6.6.1 for the supercells' structures, with our DFT code for their energies, our DFT code for the band edges and the permittivity, and pydefect 0.10.1 for the correction", "known_error": "Twenty-nine levels of Ti to Cu, nearly all in tetrahedral semiconductors, were 0.2 eV from measured ones on average, but both in gaps of over 3.5 eV were 0.8 too high; formation energies were 0.5 eV off for Schottky and Frenkel pairs, nearly all in halides, and a like calculation of neutral oxygen vacancies was 0.8 eV off. All those tests but the oxygen vacancies' had VASP's energies for the supercells, and not our DFT code's. The cells weren't relaxed again in our DFT code, which would usually change the energies only slightly. A capture's relaxation and emission peak are more sensitive to that."}, "notes": ["The remaining notes are on the crystal's structure and ground state.", "A real form can lie above another if it is made at high pressure or temperature. DFT can also misrank two forms, as r²SCAN puts rutile above anatase, and hcp Co above bcc.", "The gap in r²SCAN is typically 20 to 30% too narrow, by our tests."], "caution": "Some of these results are doubtful; see the notes after them.", "values": {"host_band_gap_eV": 3.56, "stable_charges": [1, 0, -1], "transition_levels": [{"charges": "+1/0", "above_valence_band_eV": 1.31, "below_conduction_band_eV": 2.24}, {"charges": "0/-1", "above_valence_band_eV": 1.73, "below_conduction_band_eV": 1.83}], "formation_energy_with_fermi_level_at_valence_band_top_eV": {"+1": -0.9, "0": 0.42, "-1": 2.15}, "formation_energy_with_fermi_level_in_mid_gap_eV": 0.37, "growth_for_these_energies": {"favours_the_defect": "most", "chemical_potentials_from_elements_at_0_K_eV": {"Ni": -0.78, "Co": -1.13}, "in_equilibrium_with": ["solid CaO from the Materials Project", "solid Ca₂Co₅O₁₀ (structure by analogy)", "solid NiO from the Materials Project"]}, "unpaired_electrons": {"+1": null, "0": 1, "-1": 2}, "capture_of_a_carrier": {"charge_before": 0, "captures": "electron", "zero_phonon_line_eV": 1.83, "relaxation_energy_eV": 0.15, "mean_phonon_energy_meV": null, "huang_rhys_factor": null, "classical_barrier_to_nonradiative_capture_eV": null, "emission_peak_if_radiative_eV": 1.68, "emission_width_at_300_K_eV": 0.21}}, "structure": {"cell": {"a": 8.763, "b": 2.899, "c": 10.244}, "sites": [["Ca", "4c", 0.2385, 0.25, 0.1638], ["Co", "4c", 0.056, 0.25, 0.3883], ["Co", "4c", 0.0844, 0.25, 0.9024], ["O", "4c", 0.0804, 0.25, 0.5719], ["O", "4c", 0.3026, 0.25, 0.8453], ["O", "4c", 0.3862, 0.25, 0.5235], ["O", "4c", 0.4681, 0.25, 0.288]], "relaxed_in": "r²SCAN", "starting_structure": "a calculated one from the Materials Project"}, "ground_state": {"method": "r²SCAN", "program": "our DFT code", "energy_above_hull_meV_per_atom": 34, "magnetic_order": "none"}, "notes_on_the_results": {"notes": ["Charges from +1 to −3 were calculated, in a supercell of 112 atoms whose images lie 10.5 Å apart. There, at one mean-value k-point, away from Γ, VASP relaxed 26 defect structures with PBEsol, and then, with r²SCAN, the best at each charge that the defect held. A relaxation stops, often at its first step in the second functional, once it is predicted to gain under 4 meV more in the first or 8 meV in the second, and that gain is counted. One that runs out of steps may have up to 50 meV left. The size correction (after Kumagai and Oba) uses a static permittivity of 11.4 to 11.6 by axis. Of two sites it is on the one that is lowest at a charge of −1, by 0.00 eV in PBEsol. Its other charges were started only there, and on another site its levels may differ.", "Aligned by the mean electrostatic potential, HSE06's valence-band top lies 1.53 eV below r²SCAN's, and its conduction-band bottom 0.79 eV above r²SCAN's, whose gap is 1.23 eV with the supercell's settings. Unless it is said below, a deep level stays put while those edges move, so its depth changes by that edge's shift.", "The formation energies and levels are from single points in our DFT code with r²SCAN, at the same k-point, on the structures that VASP relaxed: the perfect cell's and the defect's at charges of +1, 0, −1 and −3. The elements' energies are our DFT code's too, as the chemical potentials are. The structures, the spins, the orbitals that decide which states count and the relaxation that follows a capture are VASP's. So are r²SCAN's own gap and band edges above.", "At a charge of −1, with two unpaired electrons and 76% of the atoms' spin on one Ni, it has 6 O at 1.97 to 2.04 Å, where Co had 6 O at 1.89 to 1.96 Å. At a charge of 0, with one unpaired electron and 66% of the atoms' spin on one Ni, it has 6 O at 1.96 to 2.04 Å, where Co had 6 O at 1.89 to 1.96 Å. At a charge of +1, it has 6 O at 1.91 to 1.98 Å, where Co had 6 O at 1.89 to 1.96 Å.", "At a charge of 0 the defect can capture an electron from the conduction-band bottom, which frees 1.83 eV. The atoms then move, by 0.5 amu^½ Å in mass-weighted distance, and give 0.15 eV to phonons, so the emission peaks at 1.68 eV. Of that relaxation, 0.08 eV is the correction for the cell's size, mostly for the ions' polarisation beyond it. The motion and its forces are only those within the cell. They relax too little within the cell for the phonons' energy to be told from noise, but by a classical estimate the band is 0.21 eV wide at half its height at 300 K. As it came, that energy is 64 meV, for a Huang–Rhys factor of 2.4, which is only for information. The two states' parabolas cross 4.6 eV up, which is the classical barrier to capture without light. Any error in HSE06's gap passes into these energies. This isn't the light of a transition within Ni's own d or f shells, which wasn't calculated. With so little relaxation the barrier can't be told from noise either. In our tests in GaN, this method's emission peaks were 0.15 to 0.9 eV too low.", "Where Ni has a partly filled d or f shell, its levels are less sure, since r²SCAN misplaces such a shell. At a charge of +1 a state with two unpaired electrons lay lowest in PBEsol, but had some of its charge in a band. So the one that was kept, with no unpaired electrons, may be an excited state, and that charge more stable than it seems.", "These numbers aren't settled, and are only for information. With the Fermi level at the valence-band top, the formation energy came out at 11.67 eV at a charge of −3.", "O₂ is taken as no richer than at 1000 K and 1 bar, and all else is at 0 K. With the Fermi level less than 0.90 eV above the valence-band top, or less than 1.41 eV below the conduction-band bottom, its energy is below zero, so it would form until it had pushed the Fermi level back.", "The level (+1/0) lies inside r²SCAN's own valence band, and would leave the gap if it moved with that edge to HSE06's. Only the nearest neighbours are listed, so longer bonds may be left out. The host's Co may turn high-spin beside a defect, which wasn't sought, so lower states may have been missed. HSE06 may make the gap of a non-magnetic compound of Co far too wide, as it does pyrite's by over 1 eV, so levels may lie nearer one edge or both than is given. The edges' error also passes into the formation energies of charged states, and of those with a shallow or localised carrier.", "The remaining notes are on the crystal's structure and ground state.", "The crystal lies 34 meV per atom above another structure of this formula, one from the Materials Project in space group Pmmn."]}, "run_times": {"this_property": ["Our DFT code, r²SCAN single point (28 atoms, 40 k-points): 13 s on 4 vCPUs (AMD EPYC).", "Our DFT code, HSE06 single point with band energies (28 atoms, 81 k-points, bands at 4 k-points): 5.1 min on 16 vCPUs (AMD EPYC).", "Our DFT code, r²SCAN single point with band energies (28 atoms, 108 k-points, bands at 4 k-points): 30 s on 4 vCPUs (AMD EPYC).", "Our DFT code, r²SCAN DFPT Γ-point phonons, permittivity and Born charges with their ground state (28 atoms, 108 k-points, further k-points of its own for the field's response): 1.9 min on 16 vCPUs (AMD EPYC).", "pydefect, finite-size charge corrections, 29 runs: 2 to 3 s each on 4 vCPUs (AMD EPYC), summing to 74 s.", "Our DFT code, r²SCAN single point, 5 runs (112 atoms, 1 k-point): from 50 s to 24 min (spin-polarised) on 4 vCPUs (Intel Xeon), summing to 34 min.", "Its runs, timed or not, include those on the perfect crystal, and any on an element, but not those behind its hull of competing phases."]}}